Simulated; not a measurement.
{"formula": "Sr5CaZn4", "space_group": "P4/mmm", "property": "optical response and colour of a metal", "method": {"name": "r²SCAN", "program": "dft", "known_error": "In our tests on 21 metals, its reflectance near 633 nm missed the measured one by 4 percentage points in the median, but by 19 to 28 in copper, TiN and AuAl₂, and in an earlier test by 38 in VN."}, "notes": ["The spectrum is that of independent particles, without local fields or spin–orbit coupling. The free electrons' damping isn't calculated, but taken as 0.1 eV. The transitions between bands are smeared by 0.1 eV, and their lifetimes, which would smooth peaks and dips, are left out.", "A reflectance is a flat surface's at normal incidence, and the colour is that of its mirror reflection in daylight. They and ε are means over polarisations. The film is free-standing and has that mean ε, and the sunlight is AM1.5G. The sphere is far smaller than the wavelength, and a value for a range is a mean over photon energy.", "The lowest plasmon is taken as the first energy at which ε₁ rises through zero with an ε₂ under 2, or under 5 if that zero is sharp. The strongest peak of energy loss can lie far higher. Over 8 eV ε₁ often grazes zero, so the plasmon can be many eV wide, and another zero could have counted. Its energy hasn't been tested against measurement."], "structure": {"cell": {"a": 3.913, "c": 21.615}, "sites": [["Sr", "1a", 0, 0, 0], ["Sr", "2g", 0, 0, 0.1785], ["Sr", "2g", 0, 0, 0.355], ["Ca", "1d", 0.5, 0.5, 0.5], ["Zn", "2h", 0.5, 0.5, 0.0886], ["Zn", "2h", 0.5, 0.5, 0.2697]], "relaxed_in": "r²SCAN", "starting_structure": "a calculated one from the Alexandria database"}, "values": {"unscreened_plasma_energy_of_free_electrons_eV": 3.69, "least_unscreened_plasma_energy_over_polarisations_eV": 3.13, "polarisation_of_plasmon_and_onset": "across c", "lowest_plasmon_eV": 9.27, "interband_onset_eV": null, "reflectance_percent": {"450 nm": 60, "550 nm": 59, "633 nm": 65, "650 nm": 65}, "permittivity_at_633_nm": {"ε1": -7.8, "ε2": 8.1}, "interband_ε2": {"0.5 eV": 68, "0.75 eV": 40, "1 eV": 23, "1.25 eV": 18, "1.5 eV": 11, "2 eV": 7.6, "3 eV": 3.2, "5 eV": 3.9}, "plasmonic_quality_−ε1/ε2_at_633_nm": 0.97, "colour_CIELAB": {"L*": 82, "a*": 3, "b*": 2, "C*": 4}, "sunlight_absorbed_by_an_opaque_piece_percent": 31, "daylight_through_a_10_nm_film_percent": 48, "width_of_hyperbolic_range_eV": 0.0, "absorption_of_a_small_sphere_in_water_um2_per_um3": {"400 to 700 nm": 47, "700 to 1350 nm": 6.0}, "mean_interband_ε2_from_800_to_2500_nm": 29}, "ground_state": {"method": "r²SCAN", "program": "dft", "energy_above_hull_meV_per_atom": 43, "magnetic_order": "none"}, "notes_on_the_results": {"notes": ["The free electrons' plasma energy is 3.69 eV (3.9 across c and 3.1 along c). The plasmon is given for light polarised across c, where the crystal conducts best. That polarisation's ε₁ first rises through zero at 4.35 eV, but with an ε₂ of 3.3 that is too damped to count as a plasmon. With such a loss a zero counts only if its width is under a fifth of its energy, and this one's width is 3.51 eV. The lowest zero that is sharp, or has little loss, is the plasmon at 9.27 eV.", "Up to 8 eV, the mean ε₂ of the transitions between bands has a local peak of 4.3 at 4.7 eV. For light polarised across c, the ε₂ of the transitions between bands is already over 1 at 0.3 eV, the lowest energy that is looked at, so no onset is given. A clear window, in which it stays under 1 just above the plasmon, is looked for only where the plasmon lies under 5 eV.", "Between 0.5 and 5 eV, a small sphere of it in water absorbs with its most prominent peak at 3.11 eV, where its cross-section for each volume is 105 μm² per μm³ and ε is −3.0 + 3.0i for the polarisation that absorbs most. The sphere's plasmon needs ε₁ near −3.5 and a small ε₂.", "From 4.45 eV to 4.55 eV, ε₁ is negative for one polarisation and positive for another. But to count as hyperbolic it has to be larger in size than ε₂ in both, and no such range is 0.05 eV wide. Within that stretch it comes nearest at 4.54 eV, where ε is −0.14 + 4.0i across c and 0.15 + 4.5i along c."]}, "run_times": {"this_property": ["r²SCAN single point with independent-particle optics (10 atoms, 196 k-points, 177 bands, k·p interpolation between the k-points): 1.8 min on 4 vCPUs (AMD EPYC)."]}}